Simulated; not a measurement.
{"formula": "CsLi(NH2)2", "space_group": "P6_222", "property": "lattice thermal conductivity", "of": {"temperature_K": 300}, "method": {"name": "the phonons' Boltzmann equation with three-phonon, four-phonon and isotope scattering, and wave-like tunnelling between branches, on forces from r²SCAN", "program": "The DFT code, phono3py 4.13 and FourPhonon 1.3, with our own scripts for the force constants", "known_error": "In our tests near 300 K, some in PBEsol, crystals that were too anharmonic for this method or had imaginary modes came out at 0.3 to 4 times the measured value."}, "notes": ["The crystal is taken as perfectly ordered, and any mixing of its elements on one kind of site, as in a solid solution, would usually lower the conductivity, and greatly if their masses differ widely.", "Wavevectors q are in the reciprocal axes of the conventional cell.", "The remaining notes are on the crystal's structure and ground state.", "The gap in r²SCAN is typically 20 to 30% too narrow, by our tests."], "caution": "Some of these results are doubtful; see the notes after them.", "values": {"conductivity_W_per_m_K": null}, "structure": {"cell": {"a": 6.319, "c": 8.3}, "sites": [["Cs", "3c", 0.5, 0, 0], ["Li", "3b", 0, 0, 0.5], ["N", "6i", 0.1439, 0.2878, 0], ["H", "12k", 0.0957, 0.4039, 0.052]], "relaxed_in": "r²SCAN", "starting_structure": "a calculated one from the Materials Project"}, "ground_state": {"method": "r²SCAN", "program": "dft", "energy_above_hull_meV_per_atom": 0, "magnetic_order": "none"}, "notes_on_the_results": {"notes": ["The conductivity isn't settled, since at 300 K the calculated widths of its phonons are on average 93.7% of their frequencies, counting none as over 100%, and we trust this perturbation theory only up to 8%. Without four-phonon scattering, whose calculated rates are unsure once they are so high, the mean width would be 10.9%. The fitted force constants give no imaginary phonon.", "The solution itself came to 2.40 W/(m K), as a mean over directions. That and the figures below may be far off, and count as no values. In our tests, crystals that were too anharmonic mostly came out at 0.4 to 0.9 times their measured conductivities, but CuI at 4 times. The force constants were fitted to the forces in 58 randomly displaced supercells, with Born charges found by perturbation theory with r²SCAN.", "By direction, the solution came to 2.90 W/(m K) in the plane of a and b, and 1.39 along c.", "The heat capacity is 2.19 MJ/(m³ K). In displacements as large as classical thermal motion's, the cubic forces are 25% of the harmonic ones. The strongest bonds set that figure, which says little of a loosely held atom. Over all the modes, most of which carry little heat, the phonons' widths are on average 93.7% of their frequencies, and would be 10.9% without four-phonon scattering. Four-phonon collisions make 90% of the scattering of those that carry the heat.", "Half of the heat is carried by phonons below 31 cm⁻¹, and nine tenths below 136, in a spectrum that reaches 3492 and whose widest gap runs from 1555 to 3405. Half is carried by free paths of over 0.52 nm, in modes that hold 0.56% of the heat capacity. Half is carried by phonons that are faster than 1.6 km/s, and half by those that live longer than 0.42 ps. These medians follow whichever modes still carry the heat, so more scattering can raise them. Those figures are of the mean over directions. In the worst one, half of the heat is carried by modes that hold 0.68% of the heat capacity, and the carriers' velocities have a median component that way of 1.5 km/s, and their lifetimes a median of 0.16 ps. In the best, those are 0.18%, 1.2 km/s and 0.76 ps.", "By frequency, in steps of 20 cm⁻¹ from zero, the shares of the heat are 8, 58, 11, 2, 6, 3, 3, 4 and 1%, with 4% above 180. By branch, counted from the lowest at each wavevector, the first 6 carry 8, 25, 36, 1, 0 and 1%, and the other 66 together 28%.", "These are the 8 modes with the largest shares of the heat on this mesh of 245 wavevectors, each with its number of equivalent wavevectors, its frequency, speed and lifetime, and their joint share: branch 3 at q = (1/7, 0, 0), ×6, 26 cm⁻¹, 2.6 km/s, 1.4 ps, 20.9%; branch 2 at q = (1/7, 0, 1/5), ×12, 22 cm⁻¹, 1.5 km/s, 1.3 ps, 11.6%; branch 3 at q = (0, 0, 1/5), ×2, 31 cm⁻¹, 3.4 km/s, 0.56 ps, 4.7%; branch 3 at q = (1/7, 0, 1/5), ×12, 38 cm⁻¹, 2.7 km/s, 0.16 ps, 4.6%; branch 2 at q = (1/7, 0, 0), ×6, 14 cm⁻¹, 1.6 km/s, 0.76 ps, 4.4%; branch 3 at q = (1/7, 1/7, 0), ×6, 38 cm⁻¹, 1.3 km/s, 1.1 ps, 2.9%; branch 7 at q = (1/7, 1/7, 1/5), ×12, 53 cm⁻¹, 1.4 km/s, 0.39 ps, 2.2%; branch 1 at q = (1/7, 0, 1/5), ×12, 19 cm⁻¹, 1.5 km/s, 0.26 ps, 2.2%. The modes nearest Γ also stand for the longer waves that the mesh misses, so their shares, and those of the lowest frequencies, depend on the mesh. The four-phonon rates are sampled at random, so the lifetime and share of a mode that is scattered mostly that way can be far off.", "It would be 21% higher without four-phonon scattering, the same with one isotope of each element, and the same by relaxation times, which treat every collision as resisting the flow. Tunnelling between modes gives 99% of it, or 2.4 W/(m K), which is left out of the shares of the heat above. In grains of 100 nm, whose walls scatter every phonon, it is 2.40 W/(m K), or 100% as much. That includes 2.4 W/(m K) of tunnelling, which was calculated again with the walls' scattering added to the modes' widths. Of the heat in those grains, tunnelling aside, half is carried below 31 cm⁻¹ and nine tenths below 136, and the lowest three branches carry 69%. With tunnelling, the conductivity within such a grain is 2.90 W/(m K) along a, 2.90 along b and 1.39 along c. Tunnelling isn't calculated again for the mean values without four-phonon scattering and with one isotope of each element, but is held at 2.4 W/(m K).", "By the fitted force constants, the lowest optical mode at Γ is 42 cm⁻¹, moving the atoms mostly perpendicular to c, with 96% of its kinetic energy on Cs; and the lowest mode of the waves that double the cell, at A, is 20 cm⁻¹, moving the atoms mostly perpendicular to c, with 46% of its kinetic energy on N, 37% on Cs and 10% on H. Under 40 cm⁻¹ the fit can be off by tens of cm⁻¹, and can hide a weak instability. A mode can be low because its atoms are heavy, so these shares needn't show which atom is held most loosely.", "At 300 K its phonons are strongly damped. Heat then also shifts their frequencies, which is left out, and can change the value by a third or more. The widths and the four-phonon share may be too high, and the conductivity too low, since the crystal has stiff bonds, with phonons up to 3492 cm⁻¹, and where such bonds swing, as in a molecular ion, this method can overstate four-phonon scattering. Hydrogen's zero-point motion is large, and its effect on the force constants is left out. In our test, r²SCAN gave LiH 1.5 times its measured conductivity, and NaH 3 times a pressed pellet's.", "Its harmonic spectrum, by frozen waves, leaves it unsettled whether any mode is imaginary. The lowest came out at 9i cm⁻¹ at A."]}, "run_times": {"this_property": ["Drawing of randomly displaced supercells: 2 s on 4 vCPUs (AMD EPYC).", "r²SCAN single point, 58 runs: from 6 s (120 atoms, 2 k-points) to 21 s (120 atoms, 4 k-points) on 16 vCPUs, summing to 8.3 min.", "r²SCAN single point, 4 runs (72 atoms, 4 k-points): 14 to 17 s each on 4 vCPUs (AMD EPYC), summing to 62 s.", "r²SCAN DFPT permittivity and Born charges with their ground state (24 atoms, 100 k-points, further k-points of its own for the field's response): 17 s on 16 vCPUs (AMD EPYC).", "phono3py and FourPhonon, phonon Boltzmann transport with three-phonon scattering and randomly sampled four-phonon processes, after a fit of force constants to given forces (24 atoms, 245 three-phonon q-points): 3.1 min on 16 vCPUs (AMD EPYC).", "Together these used 3.2 vCPU-hours."]}}